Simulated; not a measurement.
{"formula": "CuSnO(AsO4)", "space_group": "C2/c", "property": "electric field gradients and quadrupole couplings", "method": {"name": "r²SCAN", "program": "dft", "known_error": "In our tests on 74 crystals, 83 quadrupole couplings of various elements lay typically 10% from the measured ones, and within 25% four times in five, though small ones can be far off."}, "notes": ["The gradients are for atoms at rest. Vzz is the tensor's principal value of largest size. A coupling is the size of eQVzz/h, for the isotope's tabulated quadrupole moment Q (Stone, IAEA, INDC(NDS)-0833, 2021). A site's number counts its element's sites in the structure's order.", "Spin–orbit coupling is left out, which can move the gradients at and beside Sn. In our tests it moved some heavy elements' by next to nothing, and Bi's in Bi₂Se₃ by over half.", "The remaining notes are on the crystal's structure and ground state.", "r²SCAN binds monovalent Cu in oxides too weakly against divalent Cu and the metal, by about 0.1 eV for each Cu atom in our test against measurement. So it makes Cu₂O unstable against CuO and Cu, though the real one is stable.", "r²SCAN puts Cu's and Ag's filled d levels too high, so such a compound's gap is typically 0.8 to 1.5 eV too narrow, and can close."], "caution": "Some of these results are doubtful; see the notes after them.", "structure": {"cell": {"a": 7.63, "b": 8.387, "c": 7.572, "beta": 119.25}, "sites": [["Cu", "4e", 0, 0.3036, 0.25], ["Sn", "4a", 0, 0, 0], ["As", "4e", 0, 0.6468, 0.25], ["O", "4e", 0, 0.0764, 0.25], ["O", "8f", 0.0074, 0.2438, 0.5658], ["O", "8f", 0.1866, 0.4927, 0.85]], "relaxed_in": "r²SCAN", "starting_structure": "a calculated one from the Alexandria database"}, "values": {"sites": {"Cu": {"Vzz_1e21_V_per_m2": -5.32, "asymmetry": 0.68, "Vzz_axis": "along b (towards a neighbouring O)", "isotope": "63Cu", "quadrupole_coupling_size_MHz": 28.3, "highest_NQR_line_MHz": 15.2}, "Sn": {"Vzz_1e21_V_per_m2": -14.3, "asymmetry": 0.42}, "As": {"Vzz_1e21_V_per_m2": 2.86, "asymmetry": 0.74, "isotope": "75As", "quadrupole_coupling_size_MHz": 21.5, "highest_NQR_line_MHz": 11.7}, "O1": {"Vzz_1e21_V_per_m2": -10.9, "asymmetry": 0.9, "isotope": "17O", "quadrupole_coupling_size_MHz": 6.77, "highest_NQR_line_MHz": 1.82}, "O2": {"Vzz_1e21_V_per_m2": 14.1, "asymmetry": 0.34, "isotope": "17O", "quadrupole_coupling_size_MHz": 8.74, "highest_NQR_line_MHz": 2.57}, "O3": {"Vzz_1e21_V_per_m2": 13.4, "asymmetry": 0.62, "isotope": "17O", "quadrupole_coupling_size_MHz": 8.32, "highest_NQR_line_MHz": 2.34}}}, "ground_state": {"method": "r²SCAN", "program": "dft", "energy_above_hull_meV_per_atom": 92, "magnetic_order": "none"}, "notes_on_the_results": {"notes": ["By Löwdin's projections, Cu's d orbitals hold 9.77 electrons, and dxy + dx²−y² − (dxz + dyz)/2 − dz² is +0.14, with z along the axis of Vzz. These counts move charge from anions to cations, so they compare only between sites with like neighbours, and to about 0.03 electron. A positive imbalance makes Vzz more positive, but uneven p orbitals, which aren't counted, often outweigh it.", "At Sn, As, O1, O2 and O3, a coarser mesh of k-points may change the gradient by up to a quarter, or by 0.04 × 10²¹ V/m² where it is small.", "Where the asymmetry is near 1, Vzz's sign and axis say little.", "The remaining notes are on the crystal's structure and ground state.", "Spin–orbit coupling takes the ground state's density of states at the Fermi level from 0.11 to 0.03 per eV per atom."]}, "run_times": {"this_property": ["r²SCAN single point with electric field gradients, 2 runs (16 atoms): 17 s (480 k-points) and 27 s (1,089 k-points) on 16 vCPUs (AMD EPYC).", "r²SCAN single point (16 atoms, 480 k-points): 22 s on 16 vCPUs (AMD EPYC).", "Together these used 18 vCPU-minutes."]}}